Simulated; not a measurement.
{"material": "amorphous Zr₉₅Lu₅ oxide", "family": "amorphous high-κ oxides", "design": {"base": "Zr", "second": "Lu", "second_percent": 5, "third": null, "third_percent": 0, "fourth": null, "fourth_percent": 0, "nitrogen": 0}, "nominal_atomic_percent": {"Lu": 1.68, "O": 66.39, "Zr": 31.93}, "method": "One cell of this glass, which learned potentials quenched from the melt and DFT then relaxed. One cell's values scatter about the glass's. Springs kept the hot anions from pairing. So fast a quench leaves more disorder than a real glass has, and the composition may really crystallise or unmix. VASP then calculated the cells in r²SCAN+rVV10 at one k-point, without spin. A cell counts as relaxed if no force is over 0.15 eV/Å. A learned potential proposes how the ions follow a strain or a field, and directions in which it slides are pinned. That can leave one cell's modulus a fifth too high. The moduli are Voigt's averages, an upper bound. Neighbours are counted within 1.32 times the cation's usual distance to its three nearest anions, and their means are over the cations. The mean bond length averages each kind of bond's median. The formation energy is from the elements' crystals and molecules, whose runs had their own cutoff and k-meshes, with no correction. The electrons' responses are plain r²SCAN's. The spectrum is of independent electrons on a finer mesh, with the empty bands raised by HSE06's shift. Tauc's line is fitted where α is 30,000 to 200,000 per cm, and no gap is given where it ends well below the cells' lowest transitions. The index is at 633 nm, from ε∞ in a finite field, with that spectrum's dispersion.", "check_against_measurements": {"summary": "Against measurements on dense films and bulk glasses of oxides and oxynitrides, this method's mean error, and its root-mean-square error in a change, were: density 1% low and 5% (45 cases); Young's modulus 18% low and 21% (29 cases); index 1% high and 3% (34 cases); dielectric constant κ 3% low and 37% (76 cases); Tauc gap 13% low and 23% (31 cases, and 1 with no value). Over amorphous materials of all sorts, they were 1% high and 2% for 50 bond lengths, and 1% high and 13% for 53 coordination numbers. No formation energy or thermal conductivity was compared.", "properties": {"density": {"bar": "met", "least_change_taken_as_resolved": "12%"}, "Young's modulus": {"bar": "missed, with an error in a change of 21% (23% among films), against a bar of 11% and 64% for predicting no change", "least_change_taken_as_resolved": "26%"}, "refractive index": {"bar": "missed, with an error in a change of 4.1% among films, against a bar of 3.5% and 19% for predicting no change", "least_change_taken_as_resolved": "7%"}, "dielectric constant κ": {"bar": "missed, with an error in a change of 37% (45% among films), against a bar of 15% and 90% for predicting no change", "least_change_taken_as_resolved": "57%"}, "Tauc gap": {"bar": "missed, with an error in a change of 23%, against a bar of 9% and 39% for predicting no change", "least_change_taken_as_resolved": "26%"}, "mean bond length": {"bar": "missed, with an error in a change of 2.7% among films, against a bar of 2% and 22% for predicting no change", "least_change_taken_as_resolved": "4%"}, "mean coordination number": {"bar": "missed, with an error in a change of 13% (15% among films), against a bar of 10% and 69% for predicting no change", "least_change_taken_as_resolved": "17%"}}}, "known_limit": "In the comparison with measurements, five of nine films with much La or Zr had a calculated κ of 1.6 to 1.8 times the measured one, though two of LaLuO₃ had a third too little. So a rise in κ that comes from adding either may not be real.", "atoms_in_the_cell": {"Lu": 2, "O": 67, "Zr": 32}, "density_g_per_cm3": 5.67, "youngs_modulus_gpa": 126.271, "mean_coordination": 6.529, "mean_bond_length_angstrom": 2.138, "formation_energy_ev_per_atom": -3.665, "static_dielectric_constant": 23.889, "refractive_index": 2.172, "tauc_gap_ev": 5.174, "bulk_modulus_gpa": 124.316, "shear_modulus_gpa": 47.445, "electronic_dielectric_constant": 4.556, "hse06_gap_between_levels_at_gamma_ev": 5.088, "failures": [], "structure_from_the_learned_potential": {"cubic_cell_side_angstrom": 10.86, "positions_angstrom": {"Lu": [[10.404, 1.186, 2.253], [8.269, 8.614, 7.033]], "O": [[5.035, 4.208, 10.108], [4.918, 9.616, 4.304], [10.478, 7.234, 2.716], [9.109, 7.33, 8.533], [10.041, 3.1, 1.392], [8.64, 6.623, 5.921], [0.992, 0.929, 4.139], [1.496, 7.709, 4.512], [2.533, 3.389, 0.378], [5.724, 2.229, 8.515], [1.172, 7.954, 8.945], [3.677, 1.449, 5.796], [0.4, 6.671, 6.621], [6.196, 3.956, 4.503], [1.117, 3.289, 3.063], [7.728, 2.97, 10.539], [10.396, 10.598, 9.89], [8.637, 8.228, 0.43], [2.961, 2.622, 8.265], [0.845, 1.66, 6.862], [10.404, 5.543, 0.493], [2.42, 5.38, 7.666], [10.531, 3.943, 6.706], [6.68, 8.567, 2.461], [1.294, 10.399, 8.198], [8.439, 5.1, 9.389], [10.38, 9.017, 6.197], [4.93, 1.726, 0.708], [4.948, 10.65, 7.638], [8.684, 0.342, 1.044], [7.028, 8.768, 8.965], [1.762, 5.691, 1.883], [9.576, 3.019, 4.253], [6.492, 1.692, 5.794], [2.187, 3.696, 5.887], [6.956, 6.063, 0.915], [5.574, 8.131, 0.114], [3.652, 2.25, 3.459], [6.698, 6.377, 3.783], [5.92, 7.401, 6.607], [6.045, 0.093, 2.395], [3.656, 9.684, 0.387], [8.452, 0.587, 3.83], [2.783, 9.617, 2.875], [4.786, 4.732, 1.821], [6.689, 0.152, 10.078], [2.737, 9.973, 6.03], [8.652, 8.525, 4.038], [7.609, 4.592, 7.076], [6.85, 9.888, 6.038], [3.181, 6.281, 10.027], [7.247, 2.792, 2.476], [8.694, 5.337, 2.732], [3.238, 7.383, 6.33], [0.337, 5.323, 4.461], [8.525, 2.061, 7.919], [3.313, 0.419, 9.548], [1.207, 8.267, 0.638], [1.083, 0.381, 1.078], [8.641, 10.47, 8.065], [4.883, 4.863, 6.642], [3.437, 4.913, 4.166], [4.081, 8.43, 8.397], [0.053, 2.497, 9.347], [3.85, 7.306, 1.984], [5.92, 6.139, 9.128], [0.183, 5.083, 9.034]], "Zr": [[4.727, 9.159, 2.032], [10.262, 0.935, 8.19], [8.302, 7.361, 2.327], [8.527, 10.005, 10.262], [6.833, 1.399, 0.99], [3.916, 2.516, 10.125], [0.521, 2.828, 5.043], [4.134, 6.386, 8.004], [6.615, 5.735, 5.707], [1.614, 10.112, 10.498], [1.858, 7.71, 2.493], [10.676, 4.877, 2.465], [6.665, 4.763, 2.562], [1.276, 3.67, 7.95], [2.1, 5.797, 5.541], [9.49, 5.53, 7.522], [7.588, 7.045, 9.907], [2.935, 3.837, 2.293], [1.154, 6.523, 10.291], [7.085, 9.95, 3.937], [4.271, 3.324, 5.271], [1.318, 8.597, 7.033], [2.888, 0.344, 4.162], [9.712, 3.793, 10.428], [4.81, 6.184, 0.357], [4.772, 9.086, 6.273], [6.713, 3.907, 8.963], [10.3, 7.382, 4.804], [4.999, 9.686, 9.667], [7.739, 2.359, 4.4], [6.898, 0.849, 7.552], [2.877, 0.692, 7.546]]}}, "structure_relaxed_by_dft": {"cubic_cell_side_angstrom": 10.833, "positions_angstrom": {"Lu": [[10.339, 1.192, 2.266], [8.311, 8.631, 7.188]], "O": [[4.838, 4.117, 9.857], [4.806, 9.651, 4.334], [10.435, 7.287, 2.746], [9.16, 7.299, 8.639], [10.113, 3.095, 1.316], [8.629, 6.72, 6.004], [1.051, 0.901, 4.094], [1.439, 7.884, 4.585], [2.326, 3.395, 0.433], [6.023, 2.337, 7.916], [1.225, 7.912, 9.028], [3.764, 1.472, 5.849], [0.363, 6.779, 6.65], [6.309, 3.877, 4.645], [1.227, 3.383, 3.125], [7.623, 2.911, 10.362], [10.307, 10.299, 9.683], [8.552, 8.293, 0.539], [2.95, 2.618, 8.306], [0.969, 1.593, 6.804], [10.251, 5.539, 0.5], [2.349, 5.321, 7.657], [10.555, 4.007, 6.599], [6.624, 8.599, 2.614], [1.432, 10.403, 8.285], [8.373, 5.077, 9.375], [10.374, 9.334, 6.587], [4.858, 2.181, 0.977], [5.016, 10.586, 7.589], [8.664, 0.522, 0.95], [7.04, 8.736, 9.045], [1.712, 5.728, 1.804], [9.74, 3.045, 3.93], [6.383, 1.152, 5.11], [2.198, 3.654, 5.864], [6.964, 6.047, 0.996], [5.578, 8.149, 0.225], [3.659, 2.252, 3.517], [6.654, 6.371, 3.867], [5.836, 7.29, 6.724], [5.916, 0.119, 2.345], [3.578, 9.569, 0.344], [8.555, 0.595, 3.634], [2.741, 9.645, 2.828], [4.811, 4.781, 1.839], [6.469, 0.159, 10.283], [2.758, 9.96, 6.079], [8.681, 8.628, 4.087], [7.715, 4.554, 7.06], [6.835, 9.645, 6.021], [3.163, 6.252, 10.075], [7.341, 2.827, 2.516], [8.673, 5.381, 2.839], [3.211, 7.304, 6.322], [0.32, 5.478, 4.434], [8.752, 1.6, 6.365], [3.495, 0.474, 9.579], [1.134, 8.207, 0.707], [0.979, 0.35, 0.95], [8.362, 10.702, 8.186], [4.924, 4.814, 6.738], [3.457, 4.936, 4.198], [3.997, 8.406, 8.362], [10.513, 2.324, 9.028], [3.823, 7.309, 2.052], [5.894, 6.166, 9.236], [0.18, 4.939, 9.073]], "Zr": [[4.696, 9.176, 2.041], [10.327, 0.551, 7.885], [8.247, 7.41, 2.418], [8.412, 10.069, 10.291], [6.73, 1.485, 1.077], [3.722, 2.489, 10.258], [0.55, 2.727, 5.007], [4.085, 6.31, 8.055], [6.648, 5.727, 5.766], [1.566, 9.954, 10.459], [1.827, 7.727, 2.551], [10.623, 4.849, 2.469], [6.685, 4.731, 2.653], [1.213, 3.546, 7.91], [2.038, 5.749, 5.571], [9.519, 5.55, 7.549], [7.629, 7.006, 10.01], [3.008, 3.806, 2.32], [1.116, 6.429, 10.416], [7.039, 10.094, 3.971], [4.293, 3.338, 5.293], [1.4, 8.561, 7.139], [2.975, 0.308, 4.214], [9.62, 3.689, 10.353], [4.787, 6.247, 0.439], [4.74, 8.96, 6.27], [6.593, 3.98, 8.881], [10.276, 7.466, 4.8], [5.004, 9.646, 9.661], [7.962, 2.313, 4.551], [6.863, 0.79, 7.055], [3.014, 0.705, 7.572]]}}, "run_times": ["melt and quench on the learned potential PET-MAD-S 1.6 (with VASP's single points, to correct its pressure), 6 runs (99 to 101 atoms): 3,101 to 10,589 s each on 4 vCPUs (AMD EPYC, Intel Xeon).", "r²SCAN+rVV10 relaxation in VASP, 6 runs (99 to 101 atoms): 730 to 2,190 s each on 16 vCPUs (AMD EPYC, Intel Xeon).", "r²SCAN response to a field in VASP, 4 runs (101 atoms): 1,786 to 3,757 s each on 16 vCPUs (AMD EPYC, Intel Xeon).", "r²SCAN+rVV10 force constants in VASP, 4 runs (101 atoms): 625 to 1,083 s each on 16 vCPUs (AMD EPYC, Intel Xeon).", "r²SCAN+rVV10 elastic constants in VASP, 6 runs (99 to 101 atoms): 938 to 2,087 s each on 16 vCPUs (AMD EPYC, Intel Xeon).", "HSE06 levels in VASP, 4 runs (101 atoms): 152 to 342 s each on 16 vCPUs (AMD EPYC).", "r²SCAN optical spectrum in VASP, 4 runs (101 atoms): 437 to 1,288 s each on 16 vCPUs (AMD EPYC, Intel Xeon)."]}